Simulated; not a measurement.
{"formula": "Fr2RbInI6", "space_group": "Fm-3m", "property": "refractive index and optical absorption", "method": {"name": "r²SCAN+rVV10 by independent particles, moved to HSE06's gap, without excitons, local fields, phonons or spin–orbit coupling", "program": "dft", "known_error": "In our tests on 54 crystals with direct gaps over 1.2 eV, it missed the refractive index measured below the gap by 3% on average, while Abbe numbers were about a quarter too high, and absorption near the edge was often only half the measured."}, "notes": ["If p, d or f levels of I form a band edge, spin–orbit coupling mixes them, which can brighten a weak or forbidden transition, though not one that parity forbids.", "The onsets share the error of HSE06's gap. In our tests on 31 oxides and halides of Zn, Cd, Ga, In, Ge, Sn or Sb, HSE06's gap was nearly always narrower than the measured one, by 0.55 eV on average.", "The remaining notes are on the crystal's structure and ground state.", "Nearly all the compounds of Fr from which the hull is built are copies of like elements' compounds, so a missing competing phase is likelier than usual.", "The gap of a halide in r²SCAN+rVV10 is typically 25 to 35% too narrow, by our tests.", "With spin–orbit coupling a gap in r²SCAN+rVV10 is usually too narrow, so it needn't be nearer the real one than the gap without."], "caution": "Some of these results are doubtful; see the notes after them.", "structure": {"cell": {"a": 12.544}, "sites": [["Fr", "8c", 0.25, 0.25, 0.25], ["Rb", "4a", 0, 0, 0], ["In", "4b", 0.5, 0.5, 0.5], ["I", "24e", 0.269, 0, 0]], "relaxed_in": "r²SCAN+rVV10", "starting_structure": "a guess, made by putting other elements into another crystal's structure, with its cell estimated from like compounds, by learned potentials and a fit to DFT's volumes"}, "values": {"refractive_index_at_long_wavelengths": 1.89, "electronic_permittivity": 3.59, "refractive_index_at_589_nm": 1.97, "abbe_number": null, "onset_of_direct_absorption_at_1_per_μm_eV": 2.85, "onset_above_band_gap_eV": 0.41, "onset_of_direct_absorption_at_10_per_μm_eV": 3.47, "direct_absorption_at_589_nm_per_μm": 0, "efficiency_of_an_ideal_solar_cell_0.5_μm_thick_by_direct_absorption_percent": 5.4}, "ground_state": {"method": "r²SCAN+rVV10", "program": "dft", "energy_above_hull_meV_per_atom": 55, "magnetic_order": "none"}, "notes_on_the_results": {"notes": ["Every transition is moved up by 0.52 eV, which makes the least direct gap 2.44 eV, as in HSE06. That is also its band gap.", "The transition across r²SCAN+rVV10's least direct gap, at Γ, is forbidden or nearly so: its Kane energy 2|p|²/m is under 0.01 eV. The first transition at that point whose mean Kane energy is 1 eV or more lies 0.39 eV higher.", "Direct absorption that is under 1 per μm, but can still matter in a thick piece, begins at the least direct gap of 2.44 eV.", "Up to 9 eV, the mean ε₂, smoothed by 0.1 eV, has peaks of 1.4 at 3.5 eV, 5.2 at 5.4 eV and 7.9 at 7.3 eV.", "The index rises by 0.0772 from 656 to 486 nm, for an Abbe number of 12.6, which doesn't count, since the crystal absorbs at or near those wavelengths.", "Sunlight (AM1.5G) offers 7.0 mA/cm² above the band gap of 2.44 eV, of which a film 500 nm thick on a mirror, with no reflection at its front, absorbs 2.8. With only the radiative loss of a perfect absorber with that gap, a film's efficiency would be 5.4%.", "Spin–orbit coupling, which is left out, narrows the least direct gap by 0.22 eV, and may move the onsets by as much."]}, "run_times": {"this_property": ["HSE06 single point with band energies (10 atoms, 3×3×3 k-mesh, bands at 3 k-points): 14 s on 32 vCPUs (AMD EPYC).", "r²SCAN+rVV10 single point with independent-particle optics, 2 runs (10 atoms, 4×4×4 k-mesh): 46 s (1 k-point for the optics, 25 empty bands) and 4.0 min (80 empty bands, k·p interpolation between the k-points) on 4 vCPUs (Intel Xeon).", "Together these used 26 vCPU-minutes."]}}